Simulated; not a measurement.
{"formula": "MnCrF4", "space_group": "P2_1/c", "property": "surface energy and band edges", "of": {"face": "(1 0 0)", "terminations": ["F, with Cr at 0.88 Å beneath it as cut", "F, with Mn at 0.88 Å beneath it as cut"]}, "method": {"name": "r²SCAN+U (U = 1.7 eV on Mn and 1 eV on Cr) on a slab, with HSE06 for the band edges that are marked so", "program": "dft", "known_error": "Magnets with a gap are untested, and on ten faces of other crystals ionisation energies were on average 0.8 eV too low in r²SCAN and 0.4 eV off in HSE06, and up to 1.7 and 1.1 too low. No slab in those tests had a U."}, "notes": ["The slab was started in the crystal's magnetic order, and no other was tried at the face.", "The band edges are the crystal's own, and leave out the face's states in the gap, which either side may hold.", "The moments are sizes, for each element's outermost atoms, however deep those lie. Each is within a sphere whose radius is about 0.4 of its atom's shortest bond, so a change in that bond at the face changes the value by that alone.", "The cut breaks 6.9 Cr–F (2.04 Å) and 6.9 Mn–F (2.07 Å) bonds per nm², for the two new faces together.", "The slab's two sides differ, so its energy and stress are their means, and any pair of numbers is in the order of the terminations.", "The slab is bare and stoichiometric. A learned potential (PET-OMat) chose its cut and starting positions, from which r²SCAN+U relaxed it, with its middle held. A reconstruction may have been missed.", "The remaining notes are on the crystal's structure and ground state.", "In our tests on five chlorides and bromides, the gap in r²SCAN with a U was up to 1.5 eV too narrow. We have tested no fluoride, whose gap may be several eV too narrow.", "r²SCAN+U can choose the wrong magnetic order, or give one to a crystal that really has none."], "caution": "Some of these results are doubtful; see the notes after them.", "values": {"mean_surface_energy_J_per_m2": 0.57, "ionisation_energy_eV": [4.34, 4.55], "electron_affinity_eV": [2.17, 2.38], "ionisation_energy_hse06_eV": [5.13, 5.5], "electron_affinity_hse06_eV": [1.53, 1.9], "empty_surface_states_below_conduction_bottom_eV": 0.72, "mean_tensile_surface_stress_averaged_over_directions_N_per_m": 2.2, "outer_atoms_move_out_from_slab_middle_A": [{"F": -0.27}, {"F": -0.15}], "moment_within_spheres_of_topmost_atoms_μB": [{"Cr": 3.1, "Mn": 4.22}, {"Cr": 3.09, "Mn": 4.13}], "their_moment_within_spheres_in_the_crystal_μB": [{"Cr": 3.08, "Mn": 4.22}, {"Cr": 3.08, "Mn": 4.22}]}, "structure": {"cell": {"a": 5.697, "b": 4.83, "c": 6.037, "beta": 109.39}, "sites": [["Mn", "2a", 0, 0, 0], ["Cr", "2d", 0.5, 0, 0.5], ["F", "4e", 0.1633, 0.186, 0.3437], ["F", "4e", 0.3364, 0.7068, 0.6189]], "relaxed_in": "r²SCAN+U (U = 1.7 eV on Mn and 1 eV on Cr)", "starting_structure": "a calculated one from the Alexandria database", "slab": {"atoms": 36, "thickness_A": 16.1, "surface_cell": {"a": 4.83, "b": 6.04, "gamma": 90.0}}}, "ground_state": {"method": "r²SCAN+U", "program": "dft", "energy_above_hull_meV_per_atom": 15, "magnetic_order": "antiferromagnetic"}, "notes_on_the_results": {"notes": ["In HSE06 the crystal and the slab may have their open shells in different states, so its band edges are less sure.", "In the slab's middle, the orbitals that have a U started from the crystal's own filling. Near its faces they went on from a thinner slab's, which had started from that too. The free atoms were slightly shaken. Some or all of the outer Cr ions ended in another filling than the crystal's. The outer ions' other fillings weren't searched, and one may lie lower.", "The remaining notes are on the crystal's structure and ground state.", "The lowest calculated mixture of competing phases rests on the fitted energy of Cr, with which that metal's compounds are usually off by 0.1 eV for each of its atoms, and seldom by over 0.3. Alloys and other metal-rich compounds of Cr are left out in r²SCAN+U, and one of them might lower the mixture."]}, "run_times": {"this_property": ["The learned potential PET-OMat, first guess at the structure, which DFT may not use (12 atoms): 13 s on 4 vCPUs (AMD EPYC).", "The learned potential PET-OMat, screening and relaxations of candidate slabs, 3 runs (at most 96 atoms): from 65 s (1 face) to 6.2 min (13 faces) on 16 vCPUs (AMD EPYC), summing to 9.3 min.", "r²SCAN+U relaxation in a fixed cell, 9 runs (spin-polarised): from 14 s (12 atoms, 100 k-points, 4 steps) to 2.1 min (36 atoms, 12 k-points, cell with vacuum, 6 steps) on 16 vCPUs, summing to 9.0 min.", "r²SCAN+U single point, 11 runs (spin-polarised): from 12 s (12 atoms, 100 k-points) to 1.9 min (36 atoms, 20 k-points, cell with vacuum) on 16 vCPUs, summing to 9.3 min.", "r²SCAN+U single point, 2 runs (spin-polarised): 26 s (12 atoms, 80 k-points) and 36 s (24 atoms, 6 k-points, cell with vacuum) on 4 vCPUs (Intel Xeon).", "r²SCAN+U single point with band energies, 3 runs (spin-polarised, cell with vacuum): from 2.9 min (36 atoms, 20 k-points, bands at 29 k-points) to 4.1 min (60 atoms, 16 k-points, bands at 29 k-points) on 16 vCPUs (Intel Xeon), summing to 10 min.", "r²SCAN+U single point with band energies (12 atoms, 48 k-points, bands at 1 k-point, spin-polarised): 16 s on 4 vCPUs (Intel Xeon).", "HSE06 single point with band energies (12 atoms, 48 k-points, bands at 2 k-points, spin-polarised): 37 s on 16 vCPUs (Intel Xeon).", "HSE06 single point, 3 runs (spin-polarised, cell with vacuum): from 9.8 min (24 atoms, 6 k-points) to 16 min (36 atoms, 6 k-points) on 16 vCPUs, summing to 37 min.", "Together these used 20 vCPU-hours.", "These runs were for 3 cuts of its faces together."]}}